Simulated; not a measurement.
{"formula": "Ag2In2TeSe3", "space_group": "C2", "property": "lattice thermal conductivity", "of": {"temperature_K": 600}, "method": {"name": "the phonons' Boltzmann equation with three-phonon, four-phonon and isotope scattering, and wave-like tunnelling between branches, on forces from r²SCAN+rVV10", "program": "The DFT code, phono3py 4.13 and FourPhonon 1.3, with our own scripts for the force constants", "known_error": "In our tests near 300 K, some in PBEsol, crystals that were too anharmonic for this method or had imaginary modes came out at 0.3 to 4 times the measured value."}, "notes": ["Te and Se are ordered here on sites with like surroundings, over which a real sample may mix them at random. The conductivity is the ordered model's. Scattering by disorder is left out, so the disordered alloy's may be several times lower, above all where it mixes unlike masses.", "An element's sites are numbered in the order in which the structure lists them.", "Wavevectors q are in the reciprocal axes of the conventional cell.", "The values leave out spin–orbit coupling.", "The remaining notes are on the crystal's structure and ground state.", "r²SCAN+rVV10 puts Cu's and Ag's filled d levels too high, so such a compound's gap is typically 0.6 to 1.1 eV too narrow, and can close."], "caution": "Some of these results are doubtful; see the notes after them.", "structure": {"cell": {"a": 13.485, "b": 6.165, "c": 6.248, "beta": 116.81}, "sites": [["Ag", "4c", 0.1331, 0, 0.8679], ["In", "4c", 0.1272, 0.5196, 0.3848], ["Te", "2a", 0, 0.2526, 0], ["Se", "2b", 0, 0.7603, 0.5], ["Se", "4c", 0.2507, 0.2659, 0.7412]], "relaxed_in": "r²SCAN+rVV10", "starting_structure": "a calculated one from the Open Quantum Materials Database"}, "values": {"conductivity_W_per_m_K": null}, "ground_state": {"method": "r²SCAN+rVV10", "program": "dft", "energy_above_hull_meV_per_atom": 8, "magnetic_order": "none"}, "notes_on_the_results": {"notes": ["The conductivity isn't settled, since in displacements as large as thermal motion's at 600 K the cubic forces are 33.6% of the harmonic ones, and we trust force constants of the lattice at rest only up to 30%. The fitted force constants give no imaginary phonon.", "Its phonons' widths are on average 16.9% of their frequencies, counting none as over 100%, where we trust this perturbation theory only up to 8%. Without four-phonon scattering, whose calculated rates are unsure once they are so high, the mean width would be 8.9%. The solution itself came to 0.38 W/(m K), as a mean over directions. That and the figures below may be far off, and count as no values. In our tests, crystals that were too anharmonic mostly came out at 0.4 to 0.9 times their measured conductivities, but CuI at 4 times. The force constants were fitted to the forces in 178 randomly displaced supercells, with Born charges found by perturbation theory with r²SCAN.", "By direction, the solution came to 0.39 W/(m K) along a, 0.37 along b and 0.40 along c, and its principal values are 0.37, 0.37 and 0.40. The lowest lies along b.", "The heat capacity is 1.42 MJ/(m³ K). In displacements as large as classical thermal motion's, the cubic forces are 34% of the harmonic ones. The strongest bonds set that figure, which says little of a loosely held atom. Over all the modes, most of which carry little heat, the phonons' widths are on average 16.9% of their frequencies, and would be 8.9% without four-phonon scattering. Four-phonon collisions make 49% of the scattering of those that carry the heat.", "Half of the heat is carried by phonons below 27 cm⁻¹, and nine tenths below 85, in a spectrum that reaches 222 and whose widest gap runs from 168 to 183. Half is carried by free paths of over 2.7 nm, in modes that hold 1.1% of the heat capacity. Half is carried by phonons that are faster than 1.4 km/s, and half by those that live longer than 1.8 ps. These medians follow whichever modes still carry the heat, so more scattering can raise them.", "By frequency, in steps of 10 cm⁻¹ from zero, the shares of the heat are 17, 25, 10, 11, 7, 4, 6, 7, 5 and 3%, with 4% above 100. By branch, counted from the lowest at each wavevector, the first 6 carry 28, 18, 5, 5, 8 and 5%, and the other 18 together 32%.", "These are the 8 modes with the largest shares of the heat on this mesh of 1,430 wavevectors, each with its number of equivalent wavevectors, its frequency, speed and lifetime, and their joint share: branch 1 at q = (0, 0, 1/11), ×2, 7 cm⁻¹, 1.7 km/s, 42 ps, 2.8%; branch 1 at q = (1/5, 0, −1/11), ×2, 7 cm⁻¹, 1.5 km/s, 51 ps, 2.7%; branch 1 at q = (1/5, 1/13, 0), ×4, 8 cm⁻¹, 1.3 km/s, 34 ps, 2.2%; branch 2 at q = (0, 1/13, 1/11), ×4, 11 cm⁻¹, 1.8 km/s, 18 ps, 2.1%; branch 1 at q = (0, 1/13, 0), ×2, 5 cm⁻¹, 1.7 km/s, 42 ps, 2.0%; branch 1 at q = (0, 1/13, 1/11), ×4, 7 cm⁻¹, 1.4 km/s, 28 ps, 1.9%; branch 2 at q = (1/5, 0, −1/11), ×2, 11 cm⁻¹, 1.8 km/s, 24 ps, 1.8%; branch 2 at q = (0, 1/13, 0), ×2, 8 cm⁻¹, 1.6 km/s, 39 ps, 1.8%. The modes nearest Γ also stand for the longer waves that the mesh misses, so their shares, and those of the lowest frequencies, depend on the mesh. The four-phonon rates are sampled at random, so the lifetime and share of a mode that is scattered mostly that way can be far off.", "It would be 80% higher without four-phonon scattering, the same with one isotope of each element, and 1% lower by relaxation times, which treat every collision as resisting the flow. Tunnelling between modes gives 45% of it, or 0.17 W/(m K), which is left out of the shares of the heat above. Our own correction for the longest sound waves, which phono3py's mesh samples poorly, gives 6% of the conductivity. In grains of 100 nm, whose walls scatter every phonon, it is 0.35 W/(m K), or 92% as much. Of the heat in those grains, tunnelling aside, half is carried below 33 cm⁻¹ and nine tenths below 87, and the lowest three branches carry 45%. With the bulk crystal's tunnelling, the conductivity within such a grain is 0.37 W/(m K) along a, 0.34 along b and 0.36 along c. Tunnelling isn't calculated again for the mean values without four-phonon scattering, with one isotope of each element and in grains, but is held at 0.17 W/(m K).", "By the fitted force constants, the lowest optical mode at Γ is 20 cm⁻¹, with 61% of its kinetic energy on Ag, 18% on Se (11% on Se2) and 12% on Te; and the lowest mode of the waves that double the cell, at the zone-boundary point q = (1, 0, 0), is 19 cm⁻¹, with 68% of its kinetic energy on Ag and 22% on Se (19% on Se2). Under 40 cm⁻¹ the fit can be off by tens of cm⁻¹, and can hide a weak instability.", "At 600 K its phonons are strongly damped. Heat then also shifts their frequencies, which is left out, and can change the value by a third or more.", "A separate calculation of its harmonic spectrum, by frozen waves, found no imaginary mode at its own wavevectors."]}, "run_times": {"this_property": ["Drawing of randomly displaced supercells: 1 s on 4 vCPUs (AMD EPYC).", "r²SCAN+rVV10 single point, 182 runs: from 18 s (32 atoms, 16 k-points) to 2.1 min (40 atoms, 60 k-points) on 16 vCPUs, summing to 1.7 h.", "r²SCAN DFPT permittivity and Born charges with their ground state (8 atoms, 180 k-points, further k-points of its own for the field's response): 4.2 min on 16 vCPUs (AMD EPYC).", "phono3py and FourPhonon, phonon Boltzmann transport with three-phonon scattering and randomly sampled four-phonon processes, after a fit of force constants to given forces (8 atoms, 1,430 three-phonon q-points): 5.3 min on 16 vCPUs (AMD EPYC).", "Together these used 30 vCPU-hours."]}}